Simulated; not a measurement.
{"formula": "MgPdAgGe", "space_group": "F-43m", "property": "plasma frequency and Fermi velocity", "method": {"name": "r²SCAN", "program": "The DFT code and BoltzTraP2 26.3.1", "known_error": "In our tests on 28 metals, its plasma frequencies missed the measured ones by 13% in the median and were mostly too high, most of all in the magnets Fe and FeSn, at 1.7 and 2.6 times the measured."}, "notes": ["BoltzTraP2 interpolated the bands from 120 irreducible k-points. The sums over the Fermi surface are at 300 K, without spin–orbit coupling. The plasma frequency is Drude's, unscreened. All electrons are taken to have one mean free path λ, which isn't calculated. Correlations that make electrons heavier are left out."], "structure": {"cell": {"a": 6.383}, "sites": [["Mg", "4a", 0, 0, 0], ["Pd", "4c", 0.25, 0.25, 0.25], ["Ag", "4d", 0.75, 0.75, 0.75], ["Ge", "4b", 0.5, 0.5, 0.5]], "relaxed_in": "r²SCAN", "starting_structure": "a calculated one from the Alexandria database"}, "values": {"plasma_frequency_eV": 6.23, "rms_fermi_velocity_1e5_m_per_s": 9.67, "resistivity_times_mean_free_path_1e-16_ohm_m2": 12.3}, "ground_state": {"method": "r²SCAN", "program": "dft", "energy_above_hull_meV_per_atom": 117, "magnetic_order": "none"}, "notes_on_the_results": {"notes": ["On their own k-mesh, these sums have 0.26 states per eV and atom at the Fermi level."]}, "run_times": {"this_property": ["r²SCAN single point with band energies, 3 runs (4 atoms, 9×9×9 k-mesh): from 7 s (bands at 47 k-points) to 22 s (bands at 320 k-points) on 4 vCPUs, summing to 38 s.", "BoltzTraP2, band interpolation and Boltzmann transport, 2 runs (4 atoms, 3 bands): 7 s (47 irreducible k-points) and 8 s (120 irreducible k-points) on 4 vCPUs (AMD EPYC).", "Together these used 3.5 vCPU-minutes."]}}